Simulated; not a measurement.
{"formula": "Ag3UBr2F6", "space_group": "C2/m", "property": "magnetic ground state among collinear orders", "method": {"name": "r²SCAN+U (U = 1 eV on uranium)", "program": "dft", "known_error": "On oxides and halides of Ce and uranium we have tested it on only two measured magnets, which are too few to give its error."}, "notes": ["The moments are spins alone, and a site's is that within a sphere whose radius is about 0.4 of its atom's shortest bond.", "The values with spin–orbit coupling rest on a further run, with no atom moved and the spins started along c. All the others leave it out. A small change in an actinide's spin doesn't show that the coupling matters little.", "The moments on uranium are the spins alone, without the orbital moment, which opposes the spin and is usually as large or larger. The real moments on uranium, and their order, may be quite different, or they may vanish.", "In our tests on UO₂, CeO₂ and CeF₃, the gap in r²SCAN+U was about 1 to 3 eV too narrow (against the measured gaps in Chen and Kaltsoyannis, J. Phys. Chem. C 126, 11426, 2022; Lukens et al., Chemical Science, 2023; and Itoh et al., Journal of Luminescence, 2009).", "With spin–orbit coupling a gap in r²SCAN+U is usually too narrow, so it needn't be nearer the real one than the gap without."], "caution": "Some of these results are doubtful; see the notes after them.", "structure": {"cell": {"a": 14.077, "b": 7.262, "c": 4.798, "beta": 91.45}, "sites": [["Ag", "2a", 0, 0, 0], ["Ag", "4f", 0.25, 0.25, 0.5], ["U", "2d", 0, 0.5, 0.5], ["Br", "4i", 0.1825, 0, 0.1722], ["F", "4i", 0.3775, 0, 0.7319], ["F", "8j", 0.0606, 0.2922, 0.7461]], "relaxed_in": "r²SCAN+U (U = 1 eV on uranium)", "starting_structure": "a calculated one from the Alexandria database"}, "values": {"magnetic_order": "ferromagnetic", "kind_of_order_is_decided_in_this_method": false, "net_moment_μB_per_formula_unit": 1.0, "magnetisation_T": 0.048, "site_moments_μB": {"U": 0.88}, "with_spin_orbit": {"sizes_of_spin_moments_μB": {"U": 0.82}, "net_spin_moment_μB_per_formula_unit": 0.94}, "without_it_on_the_same_k_points": {"sizes_of_spin_moments_μB": {"U": 0.88}, "net_spin_moment_μB_per_formula_unit": 1.0}}, "ground_state": {"method": "r²SCAN+U", "program": "dft", "energy_above_hull_meV_per_atom": 28}, "notes_on_the_results": {"notes": ["The lowest orders that were compared lie within 1 meV per magnetic atom of each other, so in this method the crystal would order only below about 10 K, if at all, unless other pairs of spins couple more strongly.", "The magnetic order is undecided, since the lowest states are too close to rank with confidence. One of them has opposed spins and no net moment, and the values are for another.", "No state is clearly lower than this one, of those found from 11 collinear starts. With the full k-points, and relaxed only where that promised a gain, the best other state, in which the share of U–U pairs that are opposed is all at 4.80 Å, none at 7.26 Å and all at 7.92 Å, lies 0.1 meV per U lower. That is so slight that parallel spins are shown by convention.", "The electrons with a U may settle in several states, and this is the lowest that a search found in this cell."]}}